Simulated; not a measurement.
{"formula": "Nb3VO8", "space_group": "Cm", "property": "band gap", "method": {"name": "HSE06, without phonons or spin–orbit coupling", "program": "dft", "known_error": "In our tests HSE06 left no gap in two magnets that are measured to have one of about 1 eV or more."}, "notes": ["The calculation keeps the crystal's symmetry, so it could miss a gap that needs orbitals or charges to order, or atoms to pair.", "Spin–orbit coupling, which is left out, can open a gap in a partly filled 4d or 5d shell.", "The remaining notes are on the crystal's structure and ground state.", "r²SCAN+U can choose the wrong magnetic order, or give one to a crystal that really has none."], "caution": "The crystal's structure or ground state is in some doubt; see the notes after the results.", "values": {"band_gap_eV": 0.0, "sizes_of_the_largest_moments_within_atomic_spheres_μB": {"V": 1.98}}, "structure": {"cell": {"a": 12.444, "b": 3.979, "c": 6.74, "beta": 106.75}, "sites": [["Nb", "2a", 0, 0, 0], ["Nb", "2a", 0.1028, 0, 0.5874], ["Nb", "2a", 0.791, 0, 0.5633], ["V", "2a", 0.6941, 0, 0.9842], ["O", "2a", 0.0404, 0, 0.2999], ["O", "2a", 0.1501, 0, 0.9208], ["O", "2a", 0.2735, 0, 0.607], ["O", "2a", 0.5262, 0, 0.9958], ["O", "2a", 0.6324, 0, 0.6347], ["O", "2a", 0.7554, 0, 0.2881], ["O", "2a", 0.8448, 0, 0.9182], ["O", "2a", 0.9555, 0, 0.6456]], "relaxed_in": "r²SCAN+U (U = 1 eV on V)", "starting_structure": "a calculated one from the Alexandria database"}, "ground_state": {"method": "r²SCAN+U", "program": "dft", "energy_above_hull_meV_per_atom": 54, "band_gap_eV": 0.0, "magnetic_order": "ferromagnetic"}, "notes_on_the_results": {"notes": ["Neither spin has a gap at the Fermi level in HSE06.", "The remaining notes are on the crystal's structure and ground state.", "The crystal comes out as a metal with its U, which suits insulators: a U favours moments, and an order of charges or orbitals that would open a gap can be missed."]}, "run_times": {"this_property": ["HSE06 single point with band energies, 2 runs (12 atoms, 96 k-points, bands at 7 k-points, spin-polarised): 6.8 to 8.5 min each on 16 vCPUs (AMD EPYC).", "PBEsol+U single point, 2 runs (12 atoms, 16 k-points, spin-polarised): 9 to 11 s each on 4 vCPUs (AMD EPYC).", "PBEsol+U search for the lowest filling of the orbitals (12 atoms, 16 k-points, spin-polarised, light settings): 55 s on 4 vCPUs (AMD EPYC).", "Together these used 4.2 vCPU-hours."]}}